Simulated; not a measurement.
{"step": "NbBr5* → NbBr4* + Br*", "covered_by": "CH3*, 10 in the cell, or 6.5 a nm²", "face": "NbSi₂(10-12)", "about": "Part of a network of reactions for the thermal atomic layer deposition of NbSi2 on itself. The slab was cut from the crystal at rev-vdW-DF2's lattice (a = 4.810, c = 6.607 Å), and is 7.6 Å thick, with its lowest 52% of atoms held and Si outermost. In rev-vdW-DF2 it had the lowest surface energy, by only 1 to 3%, of 24 endings of 6 low-index faces that aren't polar, each in its smallest cell, at chemical potentials midway between those of the film's equilibria with its two neighbouring solids. In rev-vdW-DF2's tests of this slab with Cl, CO and an adatom, a finer k-mesh than the energies' moved an energy of adsorption by up to 0.006 eV (0.5%), a wider cell (where the site was the same) by 0.01 eV (1.0%), and more held layers by 0.03 eV (2.5%), where the percentages are of those energies' mean size.", "method": "Plane-wave PAW DFT in our DFT code. rev-vdW-DF2 made the structures and vibrations, from starts that learned potentials proposed, and r²SCAN+rVV10, optB88-vdW and RPBE are single points on those structures. optB88-vdW is close kin to rev-vdW-DF2, so their agreement shows little. RPBE has no dispersion, so it binds large fragments too weakly, to the slab and to each other. A star marks what is adsorbed. Energies are electronic, with no zero-point energy unless they say so. PET-MAD ran with D3 dispersion. The slab is Nb27Si60, with its lowest 45 atoms held, in a cell of 1.53 nm² by 25 Å, with a dipole correction. Its k-mesh is 2×2 shifted for structures and 3×3 shifted for energies, which are extrapolated from a Gaussian smearing of 0.2 eV. Each energy had a search for lower electronic states. rev-vdW-DF2's also tested for a magnet, and the other methods have spin only where it found one. In a bond or a structure the slab's atoms are marked (s) and the layer's (l), and z is from the slab's highest atom under the layer alone. Atoms count as bonded within 1.22 times the sum of their covalent radii plus 0.1 Å, and hollows of different stacking aren't told apart. Wavenumbers are with the slab held still, so by the reduced mass the stretch of a bond to one of its atoms is too low, by up to about half where that atom is much the lighter. The layer is held still too, so the stretch of a heavy atom's bond to one of its light atoms can be several times too low. The layer's copies are spectators, and whatever the equation names is added to them. Every structure has that same count, which stay whole on the slab but are arranged anew, and its energy is taken against the layer alone, as its own search arranged it, which needn't be the lowest way. What is added can squeeze the spectators into the rest of a small cell, which can cost more than on a wide face at this coverage. Only a metal atom that is added, bare or in a complex, may bond to spectators, and not if one of its ligands is their like. Any other bond to one counts as another species, and so as another step. Whether such a layer would form, or last at a process's temperature, isn't tested here. Each reactant and product is at its lowest found, in a cell of its own with the whole layer. But NbBr5* was sought by landing the free molecule, so a lower form may lie behind a barrier. A path may pass through such a form, and the values still count from the given one.", "the_layer_alone_in_rev-vdW-DF2": {"copies_by_their_bonds": {"C to 1 Nb and 1 Si; H to 1 Nb": 6, "C to 1 Si": 4}, "it_rebuilds_the_face": "It moves atoms of the slab by up to about 1.2 Å."}, "search": "The learned potential PET-MAD began 18 scans and 40 guesses with the bonds half made, tried tops in 80 further arrangements of the spectators, and refined the lowest. A further search put DFT's top on the clean face among the spectators. Another search began from a low pose of NbBr5* that DFT had relaxed. DFT tried only the lowest few paths, and a lower one may exist. Moves between sites, of the spectators too, are taken to be faster than the step.", "known_errors": ["Against 15 barriers of small molecules on Ru, Rh, Ir and NiAl, derived from measurements (three are those of functionals that match molecular beams, one of them RPBE), the mean absolute error was 0.41 eV (46% of the mean size) in rev-vdW-DF2, 0.50 (55%) in r²SCAN+rVV10, 0.35 (39%) in optB88-vdW and 0.16 (18%) in RPBE. On average rev-vdW-DF2 put the 7 from the gas 0.56 eV (77%) too low, the 5 splittings on the surface 0.29 eV (31%) too low and the 3 recombinations 0.28 eV (22%) too high. In rev-vdW-DF2, 29 differences between them of over 0.2 eV (0.87 on average) were 58% off, and 86% had the right sign. So rev-vdW-DF2 missed our pass mark (0.2 eV and 25%, with differences under 50% off and 85% right in sign). RPBE met it. Trends between faces are barely tested. No measured case had a halogen, a precursor or a large ligand, or was on Mo or a silicide.", "In all 26 whole reactions that were checked against tabulated enthalpies (of metal halides, carbonyls and RuO₄), all four methods put the way from the gaseous precursor to the film too far uphill, by a mean 1.6 to 1.9 eV a molecule (47% to 57% of the mean size). Their spread doesn't show this error, and how it's shared among the steps is unknown.", "That check is of clean faces. Among spectators only two values were checked, water's binding among O on Ru and CO's barrier to burning among O on Rh (with 0.44 of a layer, against the measured 0.5), and the mean absolute error was 0.18 eV (20% of the mean size) in rev-vdW-DF2, 0.33 (37%) in r²SCAN+rVV10, 0.18 (21%) in optB88-vdW and 0.27 (30%) in RPBE. These are too few for a pass.", "A lower arrangement may exist. A fragment that is no step's reactant has seldom had such a start.", "Of 161 random states and tops on covered faces, a search twice as long from another seed found one lower by over 0.1 eV for 29 (18%), by 1.12 eV at most, and only a higher one for 25. It found one for 1 of the 2 that had none.", "In 14 random cases with no spin in the narrower cells, VASP's r²SCAN+rVV10 gave the saddles' heights over their two ends within 0.008 eV of this program's on average (1.0% of their mean size), and 0.04 eV at worst."], "outcome": "On the lowest proposed path DFT couldn't converge this step's saddle, so the barrier is only an estimate, which may be too high or too low. The top is no stationary point: DFT relaxed it with its reacting coordinates held where PET-MAD's path was highest, and with springs on any other bond within the adsorbate that was about to part. ", "top_above_the_reactants_eV": {"clean": {"rev-vdW-DF2": 0.13, "r²SCAN+rVV10": 0.11, "optB88-vdW": 0.13, "RPBE": 0.12}}, "top_above_the_free_molecule_eV": {"clean": {"rev-vdW-DF2": -2.76, "r²SCAN+rVV10": -2.86, "optB88-vdW": -2.61, "RPBE": -0.96}}, "in_rev-vdW-DF2": {"apart": {"NbBr5*": "it lies clear of the slab"}, "at_the_top": {"bonds_to_the_slab_Å": {"Nb1–Si(s)": [2.54, 2.55], "Nb1–Nb(s)": [3.33, 3.39, 3.61], "Br2–Nb(s)": [2.71], "Br3–Si(s)": [2.54], "Br5–Nb(s)": [2.71], "Br6–Nb(s)": [2.71]}, "own_bonds_Å": {"Nb1–Br2": 2.68, "Nb1–Br3": 2.97, "Nb1–Br4": 2.57, "Nb1–Br5": 2.67, "Nb1–Br6": 2.61}, "bader_charge_e": -1.18, "bader_charges_e": {"Nb1": 1.37, "Br2": -0.51, "Br3": -0.51, "Br4": -0.53, "Br5": -0.5, "Br6": -0.5}, "work_function_eV": {"the_layer_alone": 3.54, "with_it": 4.6}, "wavenumbers_cm-1": "51 59 79 81 95 97 112 119 127 131 142 144 152 157 167 206 234 251", "to_the_nearest_spectators_Å": ["Br3–H(l) 2.47", "Br2–H(l) 2.49", "Br6–H(l) 2.65"], "structure_Å": "Nb1 0.00 0.00 1.09; Br2 -2.36 -1.25 1.31; Br3 0.46 -2.82 1.92; Br4 -0.38 0.31 3.62; Br5 2.59 -0.16 1.70; Br6 0.73 2.50 1.27; Nb(s) -1.98 -1.23 -1.37; Nb(s) 1.18 2.34 -1.39; Nb(s) 2.55 -0.50 -0.99; Si(s) -1.27 1.29 -0.71; Si(s) 0.39 -1.97 -0.47; H(l) -0.29 -5.04 1.16; H(l) -3.63 0.75 2.09; H(l) -0.51 4.82 0.99"}}, "notes": ["NbBr5* is bound differently on the clean face (Nb to 2 Nb and 5 Si; Br to 1 Nb (×2); Br to 1 Si (×2)), so the two faces' values are of unlike states."], "doubts": ["The barrier to getting through the layer from the gas has no estimate here, and may be what limits this step.", "Some of these results are doubtful; see the notes after them."], "notes_on_the_results": {"doubts": ["NbBr5*, with the layer, moves an atom of the slab by about 1.21 Å, so it doesn't simply lie on the face as that was cut.", "NbBr5* has no bond to the surface, but a Bader charge of -0.50 e in rev-vdW-DF2. The energy of such a transfer of charge depends on the cell's area, and these functionals tend to overstate it.", "On PET-MAD 16 of 112 starts of NbBr5* broke up, so it may split where it reaches the slab, as most of those starts put it in a ready hole in the layer. Its state is only the lowest that stayed whole.", "In rev-vdW-DF2 1 of 5 starts of NbBr5* on the clean face didn't stay as they were. The lowest of those became NbBr3* + 2 Br*, 0.40 eV below the given state, which may be short-lived.", "On PET-MAD 44 of 112 starts of NbBr5* on the clean face broke up, so it may split as it lands. Its state is only the lowest that stayed whole.", "The top, with the layer, moves an atom of the slab by about 1.13 Å, so it doesn't simply lie on the face as that was cut."]}, "run_times": ["a search for a fragment's layers with the learned potential PET-MAD (167 atoms): 6,294 s on 16 vCPUs (AMD EPYC).", "anneals by molecular dynamics, and relaxations with a learned potential, and not DFT (127 atoms): 139 s on one shared H100.", "relaxations with a learned potential, and not DFT (127 atoms): 2 s on one shared H100.", "rev-vdW-DF2 relaxation of a slab in our DFT code, 5 runs (127 atoms): 158 to 524 s each on 16 vCPUs (AMD EPYC, Intel Xeon).", "rev-vdW-DF2 single point on a slab in our DFT code, with a search for lower electronic states, 3 runs (127 to 133 atoms): 28 to 611 s each on 16 vCPUs (AMD EPYC, Intel Xeon).", "a search for a fragment's poses with the learned potential PET-MAD (93 atoms): 1,424 s on 16 vCPUs (Intel Xeon).", "a search for a step's saddles with the learned potential PET-MAD, 4 runs (93 to 133 atoms): 1,121 to 2,304 s each on 16 vCPUs (AMD EPYC, Intel Xeon).", "a search for a fragment's poses among spectators with the learned potential PET-MAD (133 atoms): 2,153 s on 16 vCPUs (AMD EPYC).", "rev-vdW-DF2 search for a saddle and its ends in our DFT code, with the learned potential PET-MAD choosing the steps, 2 runs (133 atoms): 749 to 1,577 s each on 16 vCPUs (AMD EPYC, Intel Xeon).", "r²SCAN+rVV10 single point on a slab in our DFT code, with a search for lower electronic states, 2 runs (127 to 133 atoms): 181 to 404 s each on 16 vCPUs (AMD EPYC, Intel Xeon).", "optB88-vdW single point on a slab in our DFT code, with a search for lower electronic states, 2 runs (127 to 133 atoms): 67 to 93 s each on 16 vCPUs (AMD EPYC).", "RPBE single point on a slab in our DFT code, with a search for lower electronic states, 2 runs (127 to 133 atoms): 55 to 71 s each on 16 vCPUs (AMD EPYC).", "rev-vdW-DF2 force constants of an adsorbate by finite differences in our DFT code (133 atoms): 1,167 s on 16 vCPUs (Intel Xeon)."]}